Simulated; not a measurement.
{"formula": "Mn2NbGa", "space_group": "P4/mmm", "property": "optical response and colour of a metal", "method": {"name": "r²SCAN", "program": "dft", "known_error": "In our tests on 21 metals, its reflectance near 633 nm missed the measured one by 4 percentage points in the median, but by 19 to 28 in copper, TiN and AuAl₂, and in an earlier test by 38 in VN."}, "notes": ["The spectrum is that of independent particles, without local fields or spin–orbit coupling. The free electrons' damping isn't calculated, but taken as 0.1 eV. The transitions between bands are smeared by 0.1 eV, and their lifetimes, which would smooth peaks and dips, are left out.", "A reflectance is a flat surface's at normal incidence, and the colour is that of its mirror reflection in daylight. They and ε are means over polarisations. The film is free-standing and has that mean ε, and the sunlight is AM1.5G. The sphere is far smaller than the wavelength, and a value for a range is a mean over photon energy.", "These are the figures of the magnetic order that is given, and can change much with that order. The plasma energy and colour can be far off if the moments are false.", "The lowest plasmon is taken as the first energy at which ε₁ rises through zero with an ε₂ under 2, or under 5 if that zero is sharp. The strongest peak of energy loss can lie far higher. Over 8 eV ε₁ often grazes zero, so the plasmon can be many eV wide, and another zero could have counted. Its energy hasn't been tested against measurement.", "The remaining notes are on the crystal's structure and ground state.", "r²SCAN can give a metal moments that are too large, or that the real one lacks, and can choose the wrong order.", "r²SCAN's large moments on Mn made several metals' volumes over 5% too large in our tests."], "caution": "The crystal's structure or ground state is in some doubt; see the notes after the results.", "structure": {"cell": {"a": 3.289, "c": 5.616}, "sites": [["Mn", "2g", 0, 0, 0.255], ["Nb", "1c", 0.5, 0.5, 0], ["Ga", "1d", 0.5, 0.5, 0.5]], "relaxed_in": "r²SCAN", "starting_structure": "a calculated one from the Alexandria database"}, "values": {"unscreened_plasma_energy_of_free_electrons_eV": 2.82, "least_unscreened_plasma_energy_over_polarisations_eV": 1.52, "polarisation_of_plasmon_and_onset": "across c", "lowest_plasmon_eV": 18.53, "interband_onset_eV": null, "reflectance_percent": {"450 nm": 53, "550 nm": 51, "633 nm": 55, "650 nm": 56}, "permittivity_at_633_nm": {"ε1": 7.0, "ε2": 27}, "interband_ε2": {"0.5 eV": 21, "0.75 eV": 27, "1 eV": 23, "1.25 eV": 23, "1.5 eV": 25, "2 eV": 25, "3 eV": 20, "5 eV": 12}, "colour_CIELAB": {"L*": 77, "a*": 2, "b*": -1, "C*": 2}, "sunlight_absorbed_by_an_opaque_piece_percent": 47, "daylight_through_a_10_nm_film_percent": 19, "width_of_hyperbolic_range_eV": 0.0, "absorption_of_a_small_sphere_in_water_um2_per_um3": {"400 to 700 nm": 9.7, "700 to 1350 nm": 3.3}, "mean_interband_ε2_from_800_to_2500_nm": 24}, "ground_state": {"method": "r²SCAN", "program": "dft", "energy_above_hull_meV_per_atom": 84, "magnetic_order": "antiferromagnetic"}, "notes_on_the_results": {"notes": ["The free electrons' plasma energy is 2.82 eV (3.3 across c and 1.5 along c). The plasmon is given for light polarised across c, where the crystal conducts best. That polarisation's ε₁ first rises through zero at 0.53 eV, but with an ε₂ of 23 that is too damped to count as a plasmon. The lowest zero that is sharp, or has little loss, is the plasmon at 18.53 eV.", "Up to 8 eV, the mean ε₂ of the transitions between bands has a local peak of 30 at 1.8 eV. For light polarised across c, the ε₂ of the transitions between bands is already over 1 at 0.3 eV, the lowest energy that is looked at, so no onset is given. A clear window, in which it stays under 1 just above the plasmon, is looked for only where the plasmon lies under 5 eV.", "At 633 nm, depending on the polarisation, it reflects 54% across c and 57% along c, a contrast of 3 points.", "The absorption of a small sphere of it in water has no strong, clear peak between 0.5 and 5 eV, but rises to 43 μm² per μm³ by 5 eV. The sphere's plasmon needs ε₁ near −3.5 and a small ε₂.", "From 3.72 eV to 4.15 eV, ε₁ is negative for one polarisation and positive for another, and that is the widest of several such stretches. But to count as hyperbolic it has to be larger in size than ε₂ in both, and no such range is 0.05 eV wide. Within that stretch it comes nearest at 4.05 eV, where ε is −2.5 + 17i across c and 2.8 + 19i along c.", "The remaining notes are on the crystal's structure and ground state.", "Another structure of this formula, one from the Materials Project in space group Fm-3m, lies 33 meV per atom below the crystal."]}, "run_times": {"this_property": ["r²SCAN single point with independent-particle optics (8 atoms, 726 k-points, 363-point k-mesh for the optics, 125 bands, k·p interpolation between the k-points, spin-polarised): 2.1 min on 4 vCPUs (Intel Xeon)."]}}